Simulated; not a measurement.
{"formula": "C32H30Ag2N4O8", "space_group": "P-1", "property": "orbital make-up of the electronic states", "method": {"name": "r²SCAN+rVV10, with Löwdin's projections of the states", "program": "our DFT code", "known_error": "In our tests on 61 crystals, our DFT code and VASP agreed within 0.05 eV on a centre and 1 point on a share nine times in ten, but another choice of orbitals often changes a share by 10 to 60% of itself, and typically moves a centre by 0.1 eV, or by 0.3 for an early metal's d and 0.7 for a metal's p."}, "notes": ["Our DFT code projects the states on free atoms' orbitals, made orthogonal by Löwdin's method, and our own script averages over energy, so counts and shares are approximate.", "A shell's centre is the mean energy of the middle 80% of its filled states, over all its element's atoms, and its marks are the means around their 10% and 90% points. Its count includes its share of the bonds, so a formally empty shell has one too.", "What a shell has below the lowest energy that is counted, as in the 2s bands of N, O and F, is left out, so its count can be short.", "Energies are from the valence-band top, and states are counted down to −12 eV. A shell may have gaps between its marks, so its centre is a mean and needn't be a level. Weight in a distant band can pull a mark far out, and the centre too.", "The shares of the highest filled and the lowest empty state are means over any states that are degenerate with them. Those within 0.3 eV can differ, since a flatter band nearby can outweigh that state.", "The rest of the states lies in shells that aren't named, such as most elements' outer s, or in no orbital, as between the atoms. Most metals' empty p shells aren't projected on, so their neighbours' counts and shares take in part of that weight.", "The remaining notes are on the crystal's structure and ground state.", "r²SCAN+rVV10 puts Cu's and Ag's filled d levels too high, so such a compound's gap is typically 0.6 to 1.1 eV too narrow, and can close."], "structure": {"cell": {"a": 6.877, "b": 9.302, "c": 11.355, "alpha": 89.28, "beta": 95.56, "gamma": 107.85}, "sites": [["Ag", "2i", 0.2567, 0.4823, 0.458], ["C", "2i", 0.1363, 0.3515, 0.0803], ["C", "2i", 0.1428, 0.3523, 0.2026], ["C", "2i", 0.1439, 0.3557, 0.8208], ["C", "2i", 0.1493, 0.3623, 0.6995], ["C", "2i", 0.2439, 0.9677, 0.3063], ["C", "2i", 0.2346, 0.4856, 0.891], ["C", "2i", 0.2373, 0.4819, 0.0213], ["C", "2i", 0.2854, 0.9926, 0.0903], ["C", "2i", 0.324, 0.6168, 0.7101], ["C", "2i", 0.3255, 0.6186, 0.8319], ["C", "2i", 0.3438, 0.601, 0.2139], ["C", "2i", 0.3429, 0.6086, 0.0923], ["C", "2i", 0.3073, 0.0055, 0.8735], ["C", "2i", 0.3725, 0.983, 0.2036], ["C", "2i", 0.3955, 0.9995, 0.9907], ["C", "2i", 0.4205, 0.0152, 0.779], ["O", "2i", 0.0086, 0.1696, 0.4524], ["O", "2i", 0.0757, 0.995, 0.2859], ["O", "2i", 0.3097, 0.9261, 0.4041], ["O", "2i", 0.4352, 0.2446, 0.5295], ["N", "2i", 0.2379, 0.4906, 0.6443], ["N", "2i", 0.245, 0.4753, 0.2691], ["H", "2i", 0.0116, 0.0892, 0.3977], ["H", "2i", 0.1081, 0.8729, 0.5007], ["H", "2i", 0.048, 0.2485, 0.0327], ["H", "2i", 0.0648, 0.2524, 0.2496], ["H", "2i", 0.071, 0.247, 0.8577], ["H", "2i", 0.0835, 0.2617, 0.6447], ["H", "2i", 0.1279, 0.9946, 0.078], ["H", "2i", 0.1482, 1.0026, 0.8568], ["H", "2i", 0.2888, 0.1965, 0.5082], ["H", "2i", 0.3953, 0.7179, 0.6622], ["H", "2i", 0.3981, 0.7249, 0.8787], ["H", "2i", 0.4284, 0.714, 0.0551], ["H", "2i", 0.428, 0.6968, 0.271], ["H", "2i", 0.3513, 0.0208, 0.6898], ["H", "2i", 0.5004, 0.8351, 0.4567]], "relaxed_in": "r²SCAN+rVV10", "starting_structure": "a measured one from the Crystallography Open Database"}, "values": {"filled_shells": {"Ag 4d": {"electrons_per_atom": 9.8, "centre_eV": -2.03, "lower_mark_eV": -3.7, "upper_mark_eV": -0.8}, "C 2p": {"electrons_per_atom": 2.6, "centre_eV": -5.47, "lower_mark_eV": -9.7, "upper_mark_eV": -1.9}, "O 2p": {"electrons_per_atom": 4.9, "centre_eV": -3.51, "lower_mark_eV": -7.7, "upper_mark_eV": -1.1}, "N 2p": {"electrons_per_atom": 3.4, "centre_eV": -5.1, "lower_mark_eV": -9.3, "upper_mark_eV": -1.9}, "H 1s": {"electrons_per_atom": 0.6, "centre_eV": -6.57, "lower_mark_eV": -9.8, "upper_mark_eV": -3.8}}, "shares_within_0.3_eV_of_the_valence_band_top_percent": {"Ag 4d": 54, "N 2p": 16, "O 2p": 6, "C 2p": 3, "H 1s": 2, "the rest": 19}, "shares_within_0.3_eV_of_the_conduction_band_bottom_percent": {"C 2p": 68, "N 2p": 26, "Ag 4d": 1, "the rest": 4}, "shares_of_the_highest_filled_state_percent": {"Ag 4d": 56, "N 2p": 19, "C 2p": 3, "O 2p": 3, "H 1s": 2, "the rest": 17}, "shares_of_the_lowest_empty_state_percent": {"C 2p": 68, "N 2p": 26, "the rest": 5}}, "ground_state": {"method": "r²SCAN+rVV10", "program": "our DFT code", "energy_above_hull_meV_per_atom": 186, "magnetic_order": "none"}, "notes_on_the_results": {"notes": ["The remaining notes are on the crystal's structure and ground state.", "Its volume ends 7% smaller than in the measured structure from which it began. The calculation leaves out thermal and zero-point expansion."]}, "run_times": {"this_property": ["Our DFT code, r²SCAN+rVV10 single point with density of states (76 atoms, 36 k-points, 315-point k-mesh for the density of states): 4.4 min on 16 vCPUs (AMD EPYC)."]}}